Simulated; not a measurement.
{"formula": "Na2HPO4·H2O", "space_group": "P-1", "property": "band gap", "method": {"name": "HSE06, without phonons or spin–orbit coupling, but for the values that name the coupling", "program": "dft"}, "notes": ["Coordinates of k are in the reciprocal axes of the conventional cell."], "values": {"band_gap_eV": 6.83, "gap_type": "direct", "valence_top_at": "Γ", "conduction_bottom_at": "Γ", "least_direct_gap_eV": 6.83, "band_gap_with_spin_orbit_eV": 6.83}, "structure": {"cell": {"a": 5.547, "b": 5.689, "c": 7.894, "alpha": 103.38, "beta": 107.89, "gamma": 102.33}, "sites": [["Na", "2i", 0.0166, 0.1647, 0.2147], ["Na", "2i", 0.2329, 0.7771, 0.4301], ["H", "2i", 0.2505, 0.3623, 0.9437], ["H", "2i", 0.3007, 0.7829, 0.1156], ["H", "2i", 0.4454, 0.0719, 0.1589], ["P", "2i", 0.3695, 0.4151, 0.7057], ["O", "2i", 0.2048, 0.2682, 0.8084], ["O", "2i", 0.2715, 0.9414, 0.0992], ["O", "2i", 0.2707, 0.6413, 0.6883], ["O", "2i", 0.3038, 0.2142, 0.5203], ["O", "2i", 0.3323, 0.5058, 0.1715]], "relaxed_in": "r²SCAN", "starting_structure": "a calculated one from the Materials Project"}, "ground_state": {"method": "r²SCAN", "program": "dft", "energy_above_hull_meV_per_atom": 0, "band_gap_eV": 5.7, "magnetic_order": "none"}, "notes_on_the_results": {"notes": ["The valence bands are as high at a point near k = (0.19, 0.24, −0.22), to within 0.01 eV.", "Spin–orbit coupling doesn't change the gap in r²SCAN on this structure, and so is taken not to change HSE06's."], "on_the_method": {"known_error": "In our tests on 19 crystals other than halides to which it gave over 6 eV, HSE06 missed the measured gap, mostly an edge of absorption, by 0.65 eV on average, and was usually too narrow."}}, "run_times": {"this_property": ["HSE06 single point with band energies (22 atoms, 36 k-points, bands at 7 k-points): 24 s on 16 vCPUs (AMD EPYC).", "r²SCAN+SOC single point with band energies (22 atoms, 48 k-points, with a search for the band edges over many further k-points): 17 s on 16 vCPUs (AMD EPYC).", "Together these used 11 vCPU-minutes.", "Of these, the runs added for a study of the band edges with spin–orbit coupling (methods run: r²SCAN+SOC) used 4.5 vCPU-minutes.", "A calculation may also rest on runs that weren't added for it."]}}